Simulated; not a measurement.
{"formula": "La2Bi4O9", "space_group": "P-3c1", "property": "lattice thermal conductivity", "of": {"temperature_K": 300}, "method": {"name": "harmonic phonons by finite displacements in r²SCAN", "program": "Our DFT code for the forces and phonopy 4.13 for the interpolation, with our own scripts for the force constants and sums", "known_error": "In our tests of r²SCAN, 11 of 136 crystals with a measured structure had an imaginary mode, and in 7 crystals whose lowest mode was at 20i to 73i cm⁻¹, VASP's lay within 9 cm⁻¹ of it."}, "notes": ["The vibrations are calculated without spin–orbit coupling, which can shift them with such heavy atoms.", "The remaining notes are on the crystal's structure and ground state.", "With spin–orbit coupling a gap in r²SCAN is usually too narrow, so it needn't be nearer the real one than the gap without."], "caution": "Some of these results are doubtful; see the notes after them.", "values": {"conductivity_W_per_m_K": null}, "structure": {"cell": {"a": 6.259, "c": 14.813}, "sites": [["La", "4c", 0, 0, 0.1339], ["Bi", "4d", "1/3", "2/3", 0.0263], ["Bi", "4d", "1/3", "2/3", 0.3062], ["O", "6f", 0.2822, 0, 0.25], ["O", "12g", 0.0901, 0.3944, 0.9251]], "relaxed_in": "r²SCAN", "starting_structure": "a calculated one from the Alexandria database"}, "ground_state": {"method": "r²SCAN", "program": "our DFT code", "energy_above_hull_meV_per_atom": 111, "magnetic_order": "none"}, "notes_on_the_results": {"notes": ["No conductivity was calculated, since the Boltzmann equation needs every phonon to be real.", "There are imaginary modes at 3 of the 4 wavevectors that were calculated. The lowest calculated mode is 92i cm⁻¹ at L. It has 83% of its kinetic energy on O and 15% on Bi. O moves furthest. So the crystal would distort at 0 K, unless zero-point motion prevents it. Heat can make such a structure stable, which harmonic phonons can't show.", "The remaining notes are on the crystal's structure and ground state.", "Another structure of this formula, one from the Materials Project in space group C2, lies 53 meV per atom below the crystal.", "The ground state's band edges weren't searched for again with spin–orbit coupling, so its gap with that may be too wide.", "Without spin–orbit coupling, a wide gap in r²SCAN of an oxide of Bi is typically within about 10% of the measured edge of absorption."]}, "run_times": {"this_property": ["Our DFT code, r²SCAN single point (30 atoms, 72 k-points): 35 s on 4 vCPUs (AMD EPYC).", "Our DFT code, r²SCAN single point, 70 runs: from 28 s (30 atoms, 72 k-points) to 2.3 min (60 atoms, 36 k-points) on 16 vCPUs (AMD EPYC), summing to 1.8 h.", "Our DFT code, r²SCAN DFPT permittivity and Born charges with their ground state (30 atoms, 36 k-points, further k-points of its own for the field's response): 35 s on 16 vCPUs (AMD EPYC).", "phonopy, phonon spectrum and thermal properties from given force constants (30 atoms): 8 s on 4 vCPUs (AMD EPYC).", "phonopy, phonon density of states from given force constants (30 atoms): 3 s on 4 vCPUs (AMD EPYC).", "Together these used 29 vCPU-hours."]}}